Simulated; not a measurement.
{"formula": "CuInSe2", "space_group": "I-42d", "property": "relaxed structure and ground state", "method": {"name": "PBE+D3", "program": "dft", "in_general": "The crystal is relaxed with density functional theory in a plane-wave PAW code, using PBE+D3, with spin. That is PBE, a GGA functional, with the D3(BJ) correction for dispersion forces. DFT starts from a learned potential's guess (PET-MAD or PET-OMat) where that lies near the starting structure, and from the starting structure too where the guess goes far. A few collinear magnetic orders are tried wherever a moment survives, and the relaxation keeps the starting symmetry unless such an order lowers it. All this is at 0 K, for perfectly ordered crystals, without zero-point energy, spin–orbit coupling or a Hubbard U."}, "structure": {"cell": {"a": 5.788, "c": 11.652}, "sites": [["Cu", "4a", 0, 0, 0], ["In", "4b", 0, 0, 0.5], ["Se", "8d", 0.2172, 0.25, 0.125]], "relaxed_in": "PBE+D3", "starting_structure": "a measured one from the Crystallography Open Database", "before_relaxation": {"space_group": "I-42d", "cell": {"a": 5.784, "c": 11.621}, "sites": [["Cu", "4a", 0, 0, 0], ["In", "4b", 0, 0, 0.5], ["Se", "8d", 0.2274, 0.25, 0.125]]}}, "values": {"volume_Å3_per_atom": 24.4, "density_g_per_cm3": 5.72, "formation_energy_eV_per_atom": -0.374, "band_gap_eV": 0.0, "magnetic_order": "none"}, "measured": ["Measured at 293 K: a = 5.784 Å and c = 11.621 Å (Souilah et al., Journal of Solid State Chemistry, 2010; COD 1563481). The relaxed volume is 0.4% larger. In the measured cell, the relaxed fractional coordinates put every atom within 0.06 Å of its measured place."], "notes_on_the_results": {"notes": ["Relaxed CuInSe₂: space group I-42d, 8 atoms in the primitive cell, 24.40 Å³ per atom, 5.72 g/cm³", "Neighbours: Cu has 4 Se at 2.41 Å [CuSe₄ tetrahedron]. In has 4 Se at 2.63 Å [InSe₄ tetrahedron]. Se has 2 Cu at 2.41 Å and 2 In at 2.63 Å.", "Formation energy: −0.374 eV per atom, from fcc Cu (space group Fm-3m), fcc In (space group Fm-3m, not its usual form) and trigonal Se (space group P3_121).", "Magnetism: no moments. No lower state came from starting with parallel spins.", "Band gap (PBE+D3): none, or under 0.05 eV, as the valence and conduction bands touch or nearly do. They are at most 0.01 eV apart, and the search goes no further. The density of states at the Fermi level, averaged over about 0.1 eV, is under 0.02 per eV per atom."]}, "run_times": {"this_calculation": ["PBE+D3 single point, 5 runs (8 atoms): from 14 s (200 k-points, light settings) to 67 s (200 k-points, spin-polarised, light settings) on 4 vCPUs (Intel Xeon), summing to 2.4 min.", "PBE+D3 relaxation (8 atoms, 200 k-points, 5 steps): 45 s on 4 vCPUs (Intel Xeon).", "PBE+D3 single point with band energies, 2 runs (8 atoms, 245 k-points): 28 s (bands at 3 k-points) and 72 s (bands at 105 k-points) on 4 vCPUs (Intel Xeon).", "PBE+D3 single point with band energies (8 atoms, 245 k-points, bands at 336 k-points): 33 s on 16 vCPUs (Intel Xeon).", "s-dftd3, D3 dispersion energies at several volumes (8 atoms): 1 s on 4 vCPUs (AMD EPYC).", "Together these used 28 vCPU-minutes."]}}